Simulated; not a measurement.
{"material": "Rh₂Sb on Ge(111)", "family": "metallic compounds on silicon and germanium", "design": {"semiconductor": "Ge", "face": "(111)", "contact": "Rh2Sb"}, "name": "Rh₂Sb on Ge(111)", "semiconductor": "Ge", "semiconductor_face": "(111)", "contact": "Rh2Sb", "contact_structure": "relaxed from COD 7222905", "contact_space_group": "Pnma", "spin": "none, so any magnetic order is left out", "terminating_element": null, "segregated_element": null, "method": "Periodic cells of alternating semiconductor and contact, each with two interfaces and its own orientation of the contact, which takes the strain. The learned potential PET-MAD chose each cell's endings and arrangement. Our DFT code then relaxed all but the semiconductor's middle in r²SCAN (PAW, 480 eV). A barrier joins r²SCAN's Fermi level to the bulk's HSE06 band edges through the electrostatic potential in that middle, with spin–orbit coupling in the valence edge. It and the interface energy are means of the cell's two interfaces. The interface energy is against the bulk semiconductor and the strained contact, whose strain energy is the learned potential's, at the chemical potentials given, which are in the middle of any range that is left free, and against the pure element for any added atoms. That with no reservoir has each cell at the potentials that favour it least, of those that the two crystals allow. A relaxation has settled once its forces are under 0.12 eV/Å and the next step promises under 0.03 eV, or once they are under 0.35 eV/Å and two steps have gained under 0.03 eV.", "check_against_measurements": {"summary": "This method failed its comparison with measurements on such contacts. Against published barriers of 12 compound contacts on Si and Ge, half of them sputtered nitrides and most with one reading, it was 0.30 eV off (root mean square). The difference between two contacts was 0.36 eV off, which is worse than the 0.26 eV of predicting none, and had the right sign in only 7 of 18 pairs that differ by 0.2 eV or more. Three of the nitrides, including the worst miss, had an amorphous layer at the interface, which the calculation lacks, but it fails without them too. SiGe and interface energies are unchecked. So these values are this method's, and aren't known to be a real contact's.", "properties": {}}, "known_limit": "In the comparison with measurements, six of the seven contacts on Ge whose electron barriers were calculated under 0.35 eV measure 0.49 to 0.60 eV. So a low calculated electron barrier on Ge, or a high one for holes, is probably not a real contact's.", "notes": ["every interface is clean and at 0 K; the search lets the outer 3 to 4 Å of each crystal mix, which for a reactive metal can take up most or all of the contact, as that may be only 11 Å thick", "the search is short and can miss the lowest arrangement, and the barriers have no image lowering or band bending", "the k-mesh is shifted to leave out the zone's centre, so states at a band's very edge aren't sampled; a negative barrier means that the Fermi level lies in the band, and its size is rough", "VASP supplied the band edges' small steps from the k-mesh to the true extrema, and the spin–orbit shift"], "caution": "Some of these results are doubtful; see the notes after them.", "electron_barrier_eV": 0.71, "hole_barrier_eV": -0.06, "hse06_band_gap_eV": 0.65, "interface_energy_J_per_m2": 0.0, "interface_energy_with_no_reservoir_J_per_m2": 0.23, "values_are": "means over the cells", "cells_without_a_result": 0, "barrier_standard_error_eV": 0.14, "barrier_standard_error_is": "from the 0.14 eV by which such a contact's cells usually scatter", "chemical_potentials_against_the_elements_eV": {"Ge": 0.0, "Rh": -0.28, "Sb": -0.55}, "cells": [{"contact_face": "(001)", "contact_strains_percent": [5.3, -4.2], "area_angstrom2": 97.6, "formula": "Ge108Rh74Sb32", "electron_barrier_eV": 0.71, "hole_barrier_eV": -0.06, "interface_energy_J_per_m2": 0.0, "rough_electron_barriers_at_the_semiconductors_upper_and_lower_faces_from_the_field_in_its_middle_eV": [0.82, 0.61], "depth_of_the_deepest_atom_whose_bonding_differs_from_the_bulks_angstrom": 4.0, "k_mesh": [4, 2, 1], "largest_force_eV_per_angstrom": 0.058, "relaxation_settled": true, "thickest_mixed_layer_angstrom": 2.8, "contact_atoms": 106, "contact_atoms_over_3.6_angstrom_from_the_semiconductors": 61, "structure_from_the_learned_potential": {"lattice_angstrom": [[0.0, 6.951, 0.0], [-14.047, -3.476, 0.0], [-2.772, -0.678, 42.456]], "species": ["Sb", "Sb", "Sb", "Sb", "Rh", "Rh", "Rh", "Rh", "Rh", "Sb", "Sb", "Rh", "Sb", "Sb", "Rh", "Ge", "Ge", "Ge", "Ge", "Rh", "Rh", "Rh", "Rh", "Rh", "Rh", "Rh", "Rh", "Ge", "Rh", "Ge", "Ge", "Ge", "Ge", "Ge", "Ge", "Ge", "Rh", "Ge", "Ge", "Ge", "Ge", "Ge", "Ge", "Ge", "Ge", "Ge", "Ge", "Ge", "Ge", "Ge", "Ge", "Ge", "Ge", "Ge", "Ge", "Ge", "Ge", "Ge", "Ge", "Ge", "Ge", "Ge", "Ge", "Ge", "Ge", "Ge", "Ge", "Ge", "Ge", "Ge", "Ge", "Ge", "Ge", "Ge", "Ge", "Ge", "Ge", "Ge", "Ge", "Ge", "Ge", "Ge", "Ge", "Ge", "Ge", "Ge", "Ge", "Ge", "Ge", "Ge", "Ge", "Ge", "Ge", "Ge", "Ge", "Ge", "Ge", "Ge", "Ge", "Ge", "Ge", "Ge", "Ge", "Ge", "Ge", "Ge", "Ge", "Ge", "Ge", "Ge", "Ge", "Ge", "Ge", "Ge", "Ge", "Ge", "Ge", "Ge", "Ge", "Ge", "Ge", "Rh", "Ge", "Ge", "Ge", "Ge", "Rh", "Rh", "Rh", "Rh", "Ge", "Ge", "Ge", "Ge", "Rh", "Ge", "Rh", "Rh", "Rh", "Rh", "Ge", "Ge", "Rh", "Ge", "Rh", "Rh", "Rh", "Sb", "Sb", "Sb", "Sb", "Rh", "Rh", "Rh", "Sb", "Sb", "Sb", "Sb", "Rh", "Rh", "Rh", "Rh", "Rh", "Rh", "Rh", "Rh", "Sb", "Sb", "Sb", "Sb", "Rh", "Rh", "Rh", "Rh", "Rh", "Rh", "Rh", "Rh", "Sb", "Sb", "Sb", "Sb", "Rh", "Rh", "Rh", "Rh", "Rh", "Rh", "Rh", "Rh", "Sb", "Sb", "Sb", "Sb", "Rh", "Rh", "Rh", "Rh", "Rh", "Rh", "Rh", "Rh", "Sb", "Sb", "Sb", "Sb", "Rh", "Rh", "Rh", "Rh", "Rh", "Rh", "Rh", "Rh"], "cartesian_positions_angstrom": [[-10.163, 1.323, -16.229], [-3.134, -0.722, -16.339], [-6.976, 3.94, -16.239], [-13.772, -1.182, -16.148], [-4.653, 1.224, -15.683], [-8.436, -0.908, -15.847], [-11.894, 3.179, -15.813], [-1.473, 4.182, -15.717], [-5.702, -1.391, -14.723], [-10.457, -1.926, -14.596], [-7.023, 0.933, -14.519], [-12.07, 0.487, -14.479], [-3.514, 3.209, -14.418], [-0.043, 6.008, -14.364], [-1.2, 1.552, -14.124], [-3.898, -0.086, -13.616], [-10.156, 1.418, -13.242], [-12.992, -1.336, -13.082], [-7.039, 4.542, -12.865], [-11.704, 3.307, -12.876], [-8.91, -0.656, -12.727], [-0.392, 4.075, -12.563], [-4.438, 4.573, -12.328], [-7.897, 2.152, -12.328], [-6.073, -0.124, -12.232], [-3.637, 1.81, -12.04], [-2.006, 6.402, -12.204], [-1.204, 1.709, -11.64], [-11.648, 0.565, -11.399], [-10.618, -1.805, -11.441], [-13.35, 2.344, -11.268], [-5.761, 2.756, -11.22], [-2.383, 4.061, -11.122], [-9.941, 2.642, -10.928], [-4.109, -0.319, -10.818], [-7.892, 0.274, -10.762], [-13.049, -2.241, -10.742], [-12.042, 0.081, -8.975], [-5.982, 3.396, -8.753], [-14.02, -3.382, -8.683], [-2.03, 3.585, -8.678], [-10.05, 3.428, -8.565], [-4.011, -0.041, -8.434], [-8.065, -0.02, -8.398], [-12.025, -2.198, -7.868], [-14.006, 1.202, -7.863], [-7.986, 4.542, -7.826], [-1.998, 1.229, -7.822], [-10.13, 1.116, -7.74], [-4.045, 4.577, -7.752], [-6.026, 1.161, -7.744], [-8.027, 4.634, -5.325], [-4.013, 4.634, -5.325], [-6.02, 1.158, -5.325], [0.0, 4.634, -5.325], [-2.007, 1.158, -5.325], [-10.033, 1.158, -5.325], [-12.04, -2.317, -5.325], [-6.02, -1.158, -4.506], [-2.007, 5.793, -4.506], [-4.013, 2.317, -4.506], [-12.04, 2.317, -4.506], [0.0, 2.317, -4.506], [-8.027, 2.317, -4.506], [-10.033, -1.158, -4.506], [-6.02, -1.158, -2.048], [-2.007, 5.793, -2.048], [-4.013, 2.317, -2.048], [-12.04, 2.317, -2.048], [0.0, 2.317, -2.048], [-8.027, 2.317, -2.048], [-10.033, -1.158, -2.048], [-4.013, 0.0, -1.229], [0.0, 6.951, -1.229], [-2.007, 3.476, -1.229], [-10.033, 3.476, -1.229], [-12.04, 0.0, -1.229], [-6.02, 3.476, -1.229], [-8.027, 0.0, -1.229], [-4.013, 0.0, 1.229], [0.0, 6.951, 1.229], [-2.007, 3.476, 1.229], [-10.033, 3.476, 1.229], [-12.04, 0.0, 1.229], [-6.02, 3.476, 1.229], [-8.027, 0.0, 1.229], [-2.007, 1.158, 2.048], [-12.04, -2.317, 2.048], [0.0, 4.634, 2.048], [-8.027, 4.634, 2.048], [-10.033, 1.158, 2.048], [-4.013, 4.634, 2.048], [-6.02, 1.158, 2.048], [-2.007, 1.158, 4.506], [-12.04, -2.317, 4.506], [0.0, 4.634, 4.506], [-8.027, 4.634, 4.506], [-10.033, 1.158, 4.506], [-4.013, 4.634, 4.506], [-6.02, 1.158, 4.506], [0.0, 2.317, 5.325], [-10.033, -1.158, 5.325], [-12.04, 2.317, 5.325], [-6.02, -1.158, 5.325], [-8.027, 2.317, 5.325], [-2.007, 5.793, 5.325], [-4.013, 2.317, 5.325], [-10.037, -1.08, 7.739], [-6.136, -1.181, 7.753], [-1.996, 5.735, 7.747], [-13.965, -1.174, 7.804], [-4.066, 2.331, 7.819], [-12.024, 2.278, 7.886], [-7.911, 2.346, 7.861], [-4.076, -0.076, 8.424], [-9.94, 3.529, 8.563], [-14.073, 3.456, 8.669], [-1.955, 3.368, 8.701], [-8.07, 0.057, 8.724], [-11.988, -0.039, 8.843], [-5.978, 3.568, 8.881], [-8.377, 3.164, 10.678], [-2.439, 1.675, 10.723], [-4.524, -0.748, 10.741], [-9.712, -1.861, 10.797], [-1.386, 4.735, 10.906], [-0.688, 0.086, 10.988], [-8.512, 0.314, 11.135], [-11.53, -0.403, 11.257], [-5.344, 3.881, 11.27], [-10.389, 1.996, 11.574], [-12.591, -2.583, 11.604], [-7.137, -1.633, 11.662], [-6.697, 1.789, 11.947], [-4.371, 1.27, 12.109], [-13.837, -0.22, 12.225], [-12.733, 2.016, 12.402], [-2.971, 5.704, 12.486], [-10.664, 4.207, 13.032], [-1.599, 1.793, 13.089], [-3.508, 3.45, 13.024], [-9.775, -0.324, 13.276], [-8.683, 2.139, 13.39], [-0.81, 6.383, 13.407], [-7.384, -0.256, 13.726], [-12.077, -0.329, 14.082], [-5.622, 2.738, 14.15], [-4.275, 0.13, 14.476], [-7.758, 4.313, 14.587], [-11.621, 2.118, 14.73], [-0.396, 2.788, 15.196], [-5.8, -1.447, 15.825], [-2.476, 1.312, 15.945], [-9.599, 3.112, 15.926], [-7.832, 1.116, 15.978], [-11.144, -1.569, 16.137], [-0.802, 6.269, 16.146], [-4.125, 3.584, 16.125], [-1.715, 3.988, 17.038], [-12.371, 3.098, 16.984], [-5.328, 1.261, 16.798], [-8.624, -1.237, 16.861], [-14.09, -1.746, 17.644], [-10.561, 0.814, 17.533], [-3.472, -0.894, 17.597], [-7.047, 3.426, 17.524], [-13.072, 0.615, 18.398], [-9.614, 3.248, 18.481], [-2.583, 1.494, 18.525], [-6.078, -1.117, 18.376], [-11.349, -1.724, 18.745], [-7.766, 0.862, 18.645], [-0.715, 6.067, 18.792], [-4.293, 3.463, 18.703], [-1.158, 3.308, 19.857], [-11.752, 2.458, 19.801], [-4.764, 0.706, 19.751], [-8.225, -1.874, 19.753], [-13.427, -2.529, 20.146], [-9.905, 0.085, 20.019], [-2.889, 5.252, 20.082], [-6.426, 2.673, 20.035], [-12.442, -0.13, 20.914], [-8.946, 2.423, 20.861], [-1.96, 0.673, 20.926], [-5.454, 5.041, 20.835], [-10.725, -2.347, 21.543], [-7.192, 0.284, 21.523], [-0.184, 5.498, 21.608], [-3.706, 2.883, 21.552], [-1.174, 3.125, 22.432], [-11.644, 2.215, 22.386], [-4.643, 0.515, 22.347], [-8.154, 4.851, 22.338], [-13.523, -2.315, 22.719], [-9.919, 0.245, 22.636], [-2.985, 5.479, 22.71], [-6.474, 2.867, 22.652], [-13.056, 0.411, 23.688], [-9.468, 2.994, 23.649], [-2.52, 1.277, 23.724], [-5.967, -1.359, 23.588], [-11.322, -1.536, 23.984], [-7.781, 1.026, 24.072], [-0.816, 6.278, 24.071], [-4.319, 3.6, 24.048], [-1.792, 3.884, 24.915], [-12.218, 3.027, 24.856], [-5.228, 1.228, 24.866], [-8.714, -1.356, 24.838], [-14.048, -1.717, 25.558], [-10.396, 0.904, 25.502], [-3.39, -0.789, 25.668], [-7.155, 3.262, 25.645]]}, "structure_relaxed_in_r2scan": {"lattice_angstrom": [[0.0, 6.951, 0.0], [-14.047, -3.476, 0.0], [-2.792, -0.694, 42.483]], "species": ["Sb", "Sb", "Sb", "Sb", "Rh", "Rh", "Rh", "Rh", "Rh", "Sb", "Sb", "Rh", "Sb", "Sb", "Rh", "Ge", "Ge", "Ge", "Ge", "Rh", "Rh", "Rh", "Rh", "Rh", "Rh", "Rh", "Rh", "Ge", "Rh", "Ge", "Ge", "Ge", "Ge", "Ge", "Ge", "Ge", "Rh", "Ge", "Ge", "Ge", "Ge", "Ge", "Ge", "Ge", "Ge", "Ge", "Ge", "Ge", "Ge", "Ge", "Ge", "Ge", "Ge", "Ge", "Ge", "Ge", "Ge", "Ge", "Ge", "Ge", "Ge", "Ge", "Ge", "Ge", "Ge", "Ge", "Ge", "Ge", "Ge", "Ge", "Ge", "Ge", "Ge", "Ge", "Ge", "Ge", "Ge", "Ge", "Ge", "Ge", "Ge", "Ge", "Ge", "Ge", "Ge", "Ge", "Ge", "Ge", "Ge", "Ge", "Ge", "Ge", "Ge", "Ge", "Ge", "Ge", "Ge", "Ge", "Ge", "Ge", "Ge", "Ge", "Ge", "Ge", "Ge", "Ge", "Ge", "Ge", "Ge", "Ge", "Ge", "Ge", "Ge", "Ge", "Ge", "Ge", "Ge", "Ge", "Ge", "Ge", "Ge", "Rh", "Ge", "Ge", "Ge", "Ge", "Rh", "Rh", "Rh", "Rh", "Ge", "Ge", "Ge", "Ge", "Rh", "Ge", "Rh", "Rh", "Rh", "Rh", "Ge", "Ge", "Rh", "Ge", "Rh", "Rh", "Rh", "Sb", "Sb", "Sb", "Sb", "Rh", "Rh", "Rh", "Sb", "Sb", "Sb", "Sb", "Rh", "Rh", "Rh", "Rh", "Rh", "Rh", "Rh", "Rh", "Sb", "Sb", "Sb", "Sb", "Rh", "Rh", "Rh", "Rh", "Rh", "Rh", "Rh", "Rh", "Sb", "Sb", "Sb", "Sb", "Rh", "Rh", "Rh", "Rh", "Rh", "Rh", "Rh", "Rh", "Sb", "Sb", "Sb", "Sb", "Rh", "Rh", "Rh", "Rh", "Rh", "Rh", "Rh", "Rh", "Sb", "Sb", "Sb", "Sb", "Rh", "Rh", "Rh", "Rh", "Rh", "Rh", "Rh", "Rh"], "cartesian_positions_angstrom": [[-10.134, 1.27, -16.277], [-3.058, -0.683, -16.37], [-6.931, 3.941, -16.285], [-13.763, -1.153, -16.196], [-4.577, 1.222, -15.664], [-8.381, -0.929, -15.831], [-11.815, 3.121, -15.805], [-1.44, 4.195, -15.738], [-5.667, -1.401, -14.74], [-10.435, -1.952, -14.56], [-6.976, 0.927, -14.508], [-12.047, 0.472, -14.431], [-3.505, 3.287, -14.416], [-0.013, 6.036, -14.368], [-1.258, 1.528, -14.228], [-3.912, -0.083, -13.574], [-10.128, 1.44, -13.28], [-13.038, -1.346, -13.094], [-7.054, 4.524, -12.891], [-11.712, 3.268, -12.845], [-8.968, -0.652, -12.741], [-0.428, 4.082, -12.619], [-4.422, 4.615, -12.323], [-7.881, 2.144, -12.334], [-6.12, -0.188, -12.234], [-3.726, 1.828, -12.049], [-2.004, 6.479, -12.13], [-1.287, 1.82, -11.729], [-11.594, 0.546, -11.353], [-10.683, -1.823, -11.401], [-13.347, 2.219, -11.269], [-5.778, 2.864, -11.16], [-2.389, 4.122, -11.091], [-9.952, 2.594, -10.922], [-4.157, -0.297, -10.804], [-7.91, 0.272, -10.765], [-13.216, -2.411, -10.801], [-11.985, 0.113, -8.915], [-5.987, 3.416, -8.717], [-14.049, -3.383, -8.66], [-2.017, 3.596, -8.668], [-10.048, 3.457, -8.572], [-4.024, -0.028, -8.422], [-8.073, 0.002, -8.399], [-12.032, -2.199, -7.882], [-13.994, 1.2, -7.863], [-7.994, 4.56, -7.825], [-2.012, 1.233, -7.823], [-10.106, 1.156, -7.72], [-4.038, 4.583, -7.744], [-6.03, 1.17, -7.738], [-8.027, 4.634, -5.325], [-4.013, 4.634, -5.325], [-6.02, 1.158, -5.325], [0.0, 4.634, -5.325], [-2.007, 1.158, -5.325], [-10.033, 1.158, -5.325], [-12.04, -2.317, -5.325], [-6.02, -1.158, -4.506], [-2.007, 5.793, -4.506], [-4.013, 2.317, -4.506], [-12.04, 2.317, -4.506], [0.0, 2.317, -4.506], [-8.027, 2.317, -4.506], [-10.033, -1.158, -4.506], [-6.02, -1.158, -2.048], [-2.007, 5.793, -2.048], [-4.013, 2.317, -2.048], [-12.04, 2.317, -2.048], [0.0, 2.317, -2.048], [-8.027, 2.317, -2.048], [-10.033, -1.158, -2.048], [-4.013, 0.0, -1.229], [0.0, 6.951, -1.229], [-2.007, 3.476, -1.229], [-10.033, 3.476, -1.229], [-12.04, 0.0, -1.229], [-6.02, 3.476, -1.229], [-8.027, 0.0, -1.229], [-4.013, 0.0, 1.229], [0.0, 6.951, 1.229], [-2.007, 3.476, 1.229], [-10.033, 3.476, 1.229], [-12.04, 0.0, 1.229], [-6.02, 3.476, 1.229], [-8.027, 0.0, 1.229], [-2.007, 1.158, 2.048], [-12.04, -2.317, 2.048], [0.0, 4.634, 2.048], [-8.027, 4.634, 2.048], [-10.033, 1.158, 2.048], [-4.013, 4.634, 2.048], [-6.02, 1.158, 2.048], [-2.007, 1.158, 4.506], [-12.04, -2.317, 4.506], [0.0, 4.634, 4.506], [-8.027, 4.634, 4.506], [-10.033, 1.158, 4.506], [-4.013, 4.634, 4.506], [-6.02, 1.158, 4.506], [0.0, 2.317, 5.325], [-10.033, -1.158, 5.325], [-12.04, 2.317, 5.325], [-6.02, -1.158, 5.325], [-8.027, 2.317, 5.325], [-2.007, 5.793, 5.325], [-4.013, 2.317, 5.325], [-10.024, -1.083, 7.734], [-6.138, -1.175, 7.756], [-1.969, 5.753, 7.738], [-13.947, -1.183, 7.802], [-4.064, 2.325, 7.823], [-12.018, 2.267, 7.904], [-7.906, 2.341, 7.843], [-4.052, -0.095, 8.409], [-9.926, 3.53, 8.559], [-14.053, 3.456, 8.684], [-1.952, 3.359, 8.639], [-8.071, 0.056, 8.721], [-11.971, -0.065, 8.828], [-5.973, 3.567, 8.869], [-8.29, 3.142, 10.644], [-2.415, 1.674, 10.714], [-4.466, -0.727, 10.724], [-9.707, -1.912, 10.828], [-1.486, 4.718, 10.814], [-0.712, 0.044, 11.003], [-8.484, 0.291, 11.165], [-11.504, -0.419, 11.232], [-5.311, 3.885, 11.262], [-10.346, 2.008, 11.534], [-12.638, -2.544, 11.688], [-7.103, -1.646, 11.605], [-6.631, 1.753, 11.899], [-4.304, 1.268, 12.157], [-13.809, -0.115, 12.071], [-12.677, 2.046, 12.432], [-2.981, 5.648, 12.485], [-10.628, 4.184, 13.074], [-1.472, 1.829, 13.06], [-3.474, 3.419, 13.071], [-9.779, -0.357, 13.251], [-8.636, 2.142, 13.361], [-0.822, 6.314, 13.402], [-7.382, -0.263, 13.723], [-12.119, -0.401, 14.025], [-5.651, 2.724, 14.136], [-4.235, 0.065, 14.472], [-7.775, 4.312, 14.554], [-11.628, 2.017, 14.773], [-0.39, 2.811, 15.204], [-5.831, -1.438, 15.835], [-2.449, 1.307, 15.91], [-9.61, 3.098, 15.89], [-7.789, 1.162, 15.945], [-11.155, -1.581, 16.105], [-0.814, 6.28, 16.157], [-4.142, 3.606, 16.096], [-1.739, 3.987, 17.029], [-12.381, 3.113, 16.98], [-5.271, 1.275, 16.761], [-8.637, -1.2, 16.785], [-14.099, -1.729, 17.656], [-10.567, 0.839, 17.562], [-3.477, -0.882, 17.599], [-7.046, 3.431, 17.545], [-13.079, 0.631, 18.395], [-9.637, 3.279, 18.437], [-2.623, 1.526, 18.489], [-6.109, -1.086, 18.373], [-11.339, -1.689, 18.714], [-7.774, 0.88, 18.616], [-0.716, 6.059, 18.778], [-4.304, 3.492, 18.684], [-1.2, 3.364, 19.837], [-11.785, 2.529, 19.785], [-4.8, 0.753, 19.74], [-8.285, -1.827, 19.727], [-13.442, -2.491, 20.157], [-9.912, 0.123, 20.036], [-2.914, 5.285, 20.091], [-6.447, 2.694, 20.044], [-12.465, -0.076, 20.873], [-8.977, 2.476, 20.815], [-1.969, 0.719, 20.867], [-5.504, 5.065, 20.799], [-10.77, -2.303, 21.568], [-7.254, 0.316, 21.568], [-0.24, 5.53, 21.638], [-3.749, 2.916, 21.583], [-1.189, 3.116, 22.408], [-11.687, 2.242, 22.372], [-4.679, 0.526, 22.34], [-8.179, 4.865, 22.332], [-13.56, -2.319, 22.745], [-10.007, 0.278, 22.653], [-3.045, 5.504, 22.707], [-6.519, 2.885, 22.668], [-13.061, 0.398, 23.67], [-9.501, 2.994, 23.642], [-2.527, 1.266, 23.702], [-5.978, -1.377, 23.591], [-11.349, -1.54, 24.02], [-7.815, 1.04, 24.091], [-0.853, 6.271, 24.106], [-4.336, 3.602, 24.057], [-1.772, 3.848, 24.877], [-12.215, 2.992, 24.858], [-5.226, 1.189, 24.86], [-8.698, -1.367, 24.846], [-14.034, -1.777, 25.654], [-10.376, 0.877, 25.552], [-3.308, -0.804, 25.696], [-7.125, 3.249, 25.679]]}}], "notes_on_the_results": {"notes": ["at hole barriers under 0.02 eV the Fermi level is inside r²SCAN's own valence band, whose holes may hold the barrier up", "in its cell the two crystals have mixed, so the interface isn't abrupt: the barrier there is that of the mixed layer found, and not of the contact's own crystal and face, and the interface energy includes the heat of that reaction, as far as this thin cell and short search let it go", "the search could add or remove atoms at the chemical potentials given, as if from a reservoir, and the interface energy includes what that gained; had the two crystals been their only source, with pure elements left over, the same cells would give 0.23 J/m², or less if those elements reacted in turn"]}, "run_times": ["structure search with the learned potential PET-MAD (214 atoms): 1,124 s on 16 vCPUs (AMD EPYC).", "r²SCAN relaxation in our DFT code (214 atoms): 1,004 s on 60 vCPUs (AMD EPYC).", "r²SCAN single point in our DFT code (214 atoms): 412 s on 60 vCPUs (AMD EPYC)."]}